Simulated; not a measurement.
{"formula": "C14H12Cl2N2O2Os", "space_group": "C2/c", "property": "Bader charges", "method": {"name": "r²SCAN+rVV10, with Bader's analysis of the density", "program": "our DFT code", "known_error": "In our tests on over 100 crystals, our DFT code's and VASP's mean charges of an element differed by 0.01 e in the median, and by about 0.3 e at most, in perchlorates, where our DFT code's match a calculation with all the electrons."}, "notes": ["Sites are numbered by element in the order of the structure's list, and are given only where an element's atoms differ by 0.05 e or more.", "A Bader charge is not an oxidation state: in a salt it's usually smaller, and in an alloy it also counts how the atoms share the space.", "Our own script averages the atoms' charges, and gives any maximum of the density on a bond between two like atoms of a non-metal or metalloid to those atoms.", "The values leave out spin–orbit coupling.", "The remaining notes are on the crystal's structure and ground state.", "In a crystal of molecules, the gap in r²SCAN+rVV10 was typically 35 to 45% narrower than by G₀W₀ in our tests.", "With spin–orbit coupling a gap in r²SCAN+rVV10 is usually too narrow, so it needn't be nearer the real one than the gap without."], "structure": {"cell": {"a": 6.334, "b": 17.834, "c": 13.154, "beta": 100.94}, "sites": [["N", "8f", 0.2044, 0.0155, 0.2967], ["H", "8f", 0.0177, 0.4267, 0.6403], ["H", "8f", 0.0307, 0.2674, 0.102], ["H", "8f", 0.0463, 0.314, 0.987], ["H", "8f", 0.1225, 0.1696, 0.8161], ["H", "8f", 0.1812, 0.4625, 0.435], ["H", "8f", 0.1898, 0.3235, 0.4606], ["Os", "4e", 0, 0.1095, 0.25], ["C", "8f", 0.0177, 0.4559, 0.3928], ["C", "8f", 0.0151, 0.319, 0.4409], ["C", "8f", 0.0846, 0.3864, 0.1157], ["C", "8f", 0.0933, 0.4813, 0.65], ["C", "8f", 0.1084, 0.0525, 0.7812], ["C", "8f", 0.206, 0.1834, 0.2889], ["C", "8f", 0.2085, 0.1169, 0.8251], ["O", "8f", 0.1638, 0.2713, 0.6875], ["Cl", "8f", 0.081, 0.0994, 0.0785]], "relaxed_in": "r²SCAN+rVV10", "starting_structure": "a measured one from the Crystallography Open Database"}, "values": {"mean_charges_e": {"N": -1.33, "H": 0.08, "Os": 1.38, "C": 0.28, "O": -1.21, "Cl": -0.58}, "charges_of_unlike_sites_e": {"H1": 0.1, "H2": 0.04, "H3": 0.06, "H4": 0.1, "H5": 0.11, "H6": 0.06, "C1": -0.01, "C2": -0.03, "C3": 0.01, "C4": 0.52, "C5": 0.51, "C6": 0.95, "C7": 0.0}, "mean_basin_volumes_Å3": {"N": 11.5, "H": 6.3, "Os": 14.0, "C": 10.1, "O": 19.2, "Cl": 32.8}}, "ground_state": {"method": "r²SCAN+rVV10", "program": "our DFT code", "energy_above_hull_meV_per_atom": 202, "magnetic_order": "none"}, "run_times": {"this_property": ["Our DFT code, r²SCAN+rVV10 single point with Bader charges (66 atoms, 75 k-points): 37 s on 16 vCPUs (AMD EPYC)."]}}